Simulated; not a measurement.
{"formula": "SiC", "space_group": "P6_3mc", "property": "quasiparticle band gap", "method": {"name": "G₀W₀ from r²SCAN, without phonons or spin–orbit coupling", "program": "dft", "known_error": "In our tests on 44 semiconductors without heavy atoms, none an oxide, G₀W₀ from r²SCAN missed the measured band gap by 0.15 eV on average, and was more often too wide."}, "notes": ["Those differ slightly, which adds to the error of any difference between the runs, and can by itself fail a check.", "The DFT code gives the quasiparticle levels, and our own scripts extrapolate them in plane waves and k-points and interpolate them onto a denser mesh of k-points."], "caution": "The crystal's structure or ground state is in some doubt; see the notes after the results.", "structure": {"cell": {"a": 3.079, "c": 20.137}, "sites": [["Si", "2a", 0, 0, 0], ["Si", "2b", "1/3", "2/3", 0.1249], ["Si", "2b", "1/3", "2/3", 0.3751], ["Si", "2b", "1/3", "2/3", 0.75], ["C", "2a", 0, 0, 0.0938], ["C", "2b", "1/3", "2/3", 0.2186], ["C", "2b", "1/3", "2/3", 0.4688], ["C", "2b", "1/3", "2/3", 0.844]], "relaxed_in": "r²SCAN", "starting_structure": "a measured one from the Crystallography Open Database"}, "values": {"band_gap_eV": 3.01, "gap_type": "indirect", "valence_top_at": "Γ", "conduction_bottom_at": "M", "least_direct_gap_eV": 4.21, "least_direct_gap_at": "M", "numerical_error_eV": 0.07, "quasiparticle_weight_at_valence_top": 0.8, "quasiparticle_weight_at_conduction_bottom": 0.83, "gap_between_the_same_states_in_r²SCAN_eV": 2.13, "gap_between_the_same_states_with_bare_exchange_eV": 8.6}, "measured": ["The measured band gap is 2.8 eV, the lowest indirect exciton gap, at an unstated temperature, taken here to be of the form with space group P6_3mc (quoted by Adachi, Optical Constants of Crystalline and Amorphous Semiconductors, 1999).", "A measured gap includes the effects of vibrations and of spin–orbit coupling, which usually narrow it, and an optical one is lower again by the exciton's binding. Where the gap is indirect, a value that isn't said to be direct or indirect may be the lowest direct gap.", "Measured: band gap 2.86 eV (8H, indirect, exciton gap).", "Measured: band gap 2.8 eV (8-layer polytype, optical).", "Measured on SiC (3C, F-43m): smallest direct gap 5.8 eV (X5v-X1c critical point transition, assigned with band calculation, reflectivity).", "Measured on SiC (3C, F-43m): smallest direct gap 6.0 eV (298 K)."], "ground_state": {"method": "r²SCAN", "program": "dft", "energy_above_hull_meV_per_atom": 0, "band_gap_eV": 2.13, "magnetic_order": "none"}, "notes_on_the_results": {"notes": ["On 96 k-points, with the screening and the empty bands cut off at 100 eV, G₀W₀'s gap is an unconverged 2.65 eV. Extrapolating the mesh, from 36 and 96 points, changes that by 0.00 eV. Extrapolating the basis, by runs with harder PAW files and cutoffs of up to 260 eV on a coarser mesh, and by a remainder that is fitted to higher cutoffs in small cells, changes it by +0.36 eV. The numerical error is about ±0.07 eV, mostly from the basis.", "The remaining notes are on the crystal's structure and ground state.", "One structure of this formula that might lie lower, SiC (a second form in space group R3m, with 98 atoms in its primitive cell), went uncalculated, so the energy above the hull may be too low."]}, "run_times": {"this_property": ["G₀W₀@r²SCAN quasiparticle energies with their ground state, 2 runs (16 atoms, 407 bands, 100 eV screening cutoff): 14 s (16 k-points) and 33 s (36 k-points) on 4 vCPUs (AMD EPYC).", "G₀W₀@r²SCAN quasiparticle energies with their ground state (16 atoms, 96 k-points, 407 bands, 100 eV screening cutoff): 41 s on 16 vCPUs (AMD EPYC).", "G₀W₀@r²SCAN quasiparticle energies with their ground state, 2 runs (16 atoms, 16 k-points): 71 s (436 bands, 105 eV screening cutoff) and 5.9 min (828 bands, 165 eV screening cutoff) on 4 vCPUs.", "G₀W₀@r²SCAN quasiparticle energies with their ground state (16 atoms, 16 k-points, 1,606 bands, 260 eV screening cutoff): 5.5 min on 16 vCPUs (AMD EPYC).", "r²SCAN single point with band energies (16 atoms, 128 k-points, bands at 17 k-points): 3 s on one H100 GPU.", "Together these used 2.2 vCPU-hours and 3 s of an H100."]}}